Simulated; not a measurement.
{"formula": "SrCa3Pd", "space_group": "Pm", "property": "orbital make-up of the electronic states", "method": {"name": "r²SCAN, with Löwdin's projections of the states", "program": "our DFT code", "known_error": "In our tests on 61 crystals, our DFT code and VASP agreed within 0.05 eV on a centre and 1 point on a share nine times in ten, but another choice of orbitals often changes a share by 10 to 60% of itself, and typically moves a centre by 0.1 eV, or by 0.3 for an early metal's d and 0.7 for a metal's p."}, "notes": ["Our DFT code projects the states on free atoms' orbitals, made orthogonal by Löwdin's method, and our own script averages over energy, so counts and shares are approximate.", "A shell's centre is the mean energy of the middle 80% of its filled states, over all its element's atoms, and its marks are the means around their 10% and 90% points. Its count includes its share of the bonds, so a formally empty shell has one too.", "Energies are from the Fermi level, and states are counted down to −12 eV. A shell may have gaps between its marks, so its centre is a mean and needn't be a level. Weight in a distant band can pull a mark far out, and the centre too.", "Densities of states are of both spins, and are converged to about 5%, except beside narrow peaks and in dips. Those at the Fermi level are averaged over about 0.1 eV, so beside a steep edge they take in its tail.", "The rest of the states lies in shells that aren't named, such as most elements' outer s, or in no orbital, as between the atoms. Most metals' empty p shells aren't projected on, so their neighbours' counts and shares take in part of that weight.", "The empty d shells of Sr and Ca are projected on for the shares, and not for the counts.", "The d shells of Sr and Ca are wide enough to take in part of the neighbours' states, so their weight at the Fermi level can be too high."], "values": {"filled_shells": {"Pd 4d": {"electrons_per_atom": 9.7, "centre_eV": -2.94, "lower_mark_eV": -3.2, "upper_mark_eV": -2.7}}, "states_at_the_fermi_level_per_eV_per_atom": 0.74, "mean_states_per_eV_per_atom_in_ranges_from_the_fermi_level": {"−1.5 to 0 eV": 0.57, "−0.3 to 0 eV": 0.66, "0 to 0.3 eV": 0.87, "0 to 1.5 eV": 1.09}, "shares_at_the_fermi_level_percent": {"Ca 3d": 44, "Sr 4d": 21, "Pd 4d": 2, "the rest": 33}, "states_at_the_fermi_level_per_eV_per_atom_of_its_element": {"Sr 4d": 0.79, "Ca 3d": 0.54, "Pd 4d": 0.07}}, "structure": {"cell": {"a": 9.585, "b": 4.014, "c": 9.759, "beta": 102.75}, "sites": [["Sr", "1a", 0, 0, 0], ["Sr", "1a", 0.1397, 0, 0.3947], ["Ca", "1a", 0.322, 0, 0.796], ["Ca", "1a", 0.7309, 0, 0.2949], ["Ca", "1b", 0.3692, 0.5, 0.1514], ["Ca", "1b", 0.5297, 0.5, 0.5569], ["Ca", "1b", 0.6681, 0.5, 0.9414], ["Ca", "1b", 0.9166, 0.5, 0.644], ["Pd", "1a", 0.7212, 0, 0.7316], ["Pd", "1b", 0.9174, 0.5, 0.2126]], "relaxed_in": "r²SCAN", "starting_structure": "a calculated one from the Alexandria database"}, "ground_state": {"method": "r²SCAN", "program": "our DFT code", "energy_above_hull_meV_per_atom": 49, "magnetic_order": "none"}, "notes_on_the_results": {"notes": ["Within 1.5 eV of the Fermi level the density of states, per eV and atom and averaged over about 0.1 eV, is highest (1.42) at +0.65 eV. Within 1.5 eV of the Fermi level it is lowest (0.39) at the lower end of that range."]}, "run_times": {"this_property": ["Our DFT code, r²SCAN single point with density of states, 2 runs (10 atoms, 144 k-points, 784-point k-mesh for the density of states): 1.8 to 2.3 min each on 16 vCPUs (Intel Xeon).", "Of these, the runs added for the analysis of the shells (methods run: r²SCAN) used 28 vCPU-minutes.", "Of these, the runs added for the analysis of the Fermi level (methods run: r²SCAN) used 37 vCPU-minutes.", "A calculation may also rest on runs that weren't added for it."]}}